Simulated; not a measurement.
{"formula": "RbI", "space_group": "Fm-3m", "property": "the electronic and static permittivities, Born charges and optical vibrations at Γ", "method": {"name": "the dielectric response, starting from the crystal as relaxed in HSEsol", "program": "our DFT code", "run_in": "HSEsol", "as_run": ["Our DFT code calculated the response to a field and the vibrations at Γ by perturbation theory in HSEsol, for the relaxed crystal."], "by_quantity": ["birefringence: HSEsol, of the electrons alone, at long wavelengths; in size", "refractive index: HSEsol, of the electrons alone, at long wavelengths"], "in_general": "Perturbation theory gives the electronic permittivity and, except in most magnets, the Born charges. Where it can't take the ground state's functional, another stands in. Harmonic vibrations give the ions' part. Against measurements, r²SCAN's electronic permittivity was typically 5% off (HSE06's 2%), at worst 31% high or 66% low, and the top frequency 3%. Across 120 crystals, r²SCAN's static permittivity was typically 4% off below 20, and 21% above. Our DFT code gives the electrons' response and force constants. A repeat uses VASP. Our own scripts take slopes where runs give only forces or Berry phases, impose symmetry and sum rules, find the modes, and apply Gonze and Lee's formulas."}, "notes": ["Our DFT code calculated the response to a field and the vibrations at Γ by perturbation theory in HSEsol, for the relaxed crystal."], "values": {"electronic_permittivity": 2.7, "static_permittivity": 5.1, "refractive_index": 1.643, "birefringence": 0, "lowest_optical_vibration_at_Γ_in_cm⁻¹": 74, "highest_vibration_at_Γ_without_the_longitudinal_shift_in_cm⁻¹": 74, "highest_vibration_at_Γ_with_the_longitudinal_shift_in_cm⁻¹": 102}, "structure": {"cell": {"a": 7.303}, "sites": [["Rb", "4a", 0, 0, 0], ["I", "4b", 0.5, 0.5, 0.5]], "relaxed_in": "HSEsol", "starting_structure": "a measured one from the Crystallography Open Database"}, "notes_on_the_results": {"notes": ["Electronic permittivity ε∞, with the ions held: 2.70. Well below the gap and above the vibrations, the mean gives a refractive index of 1.643.", "Born charges in e, as means over directions: Rb +1.15, I −1.15.", "Static permittivity, with the ions free and the cell held: 5.07. The ions' part comes from the vibration at 74 cm⁻¹, whose kinetic energy is 60% Rb and 40% I.", "Optical vibrations at Γ, without the longitudinal shift, in cm⁻¹: 74* (×3). Those marked * are infrared-active. With the field that a long polar wave brings, the highest frequency in any direction is 102 cm⁻¹."]}, "run_times": {"this_calculation": ["Our DFT code, HSEsol DFPT Γ-point phonons with their ground state (2 atoms, 5×5×5 k-mesh): 43 s on 16 vCPUs (Intel Xeon).", "Our DFT code, HSEsol single point (2 atoms, 3×3×3 k-mesh): 12 s on 16 vCPUs (Intel Xeon).", "Our DFT code, HSEsol DFPT permittivity and Born charges with their ground state (2 atoms, 3×3×3 k-mesh, 4×4×4 k-mesh for the field's response in a reduced basis, 3×3×3 k-mesh for the exact exchange in that response): 1.7 min on 16 vCPUs (Intel Xeon).", "Together these used 42 vCPU-minutes."]}}